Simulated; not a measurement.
{"material": "amorphous B₅₀Si₅₀ oxynitride with 10% N", "nominal_atomic_percent": {"B": 18.75, "N": 6.25, "O": 56.25, "Si": 18.75}, "how_its_cells_were_made": "The learned potential PET-MAD-S 1.6 cooled 6 melts of about 96 atoms (starting temperature 3900 to 4500 K) at 110 to 120 K/ps, with its pressure corrected to DFT's, to 45% of their starting temperature, and then to 300 K in a few ps. VASP, in r²SCAN+rVV10 without spin, then relaxed each glass's atoms and volume at 0 K. Springs kept the hot anions from pairing. So fast a quench leaves more disorder than a real glass has, and the composition may really crystallise or unmix.", "caution": "Some of these results are doubtful; see the notes after them.", "cell": "Number 3 of 6. One cell's values scatter about the glass's.", "atoms_in_the_cell": {"B": 18, "N": 6, "O": 54, "Si": 18}, "structure": {"method": "A learned potential's quench, last relaxed in r²SCAN+rVV10 by our DFT code.", "cubic_cell_side_angstrom": 10.781, "positions_angstrom": {"B": [[1.39, 6.03, 8.99], [5.29, 3.88, 3.87], [0.53, 9.88, 1.37], [6.39, 5.79, 1.56], [2.05, 5.86, 2.25], [4.1, 6.57, 1.08], [7.28, 0.43, 5.82], [10.31, 4.92, 10.07], [7.51, 7.99, 8.66], [8.25, 4.21, 8.78], [4.97, 6.09, 3.32], [3.87, 0.93, 7.24], [10.27, 5.41, 7.65], [8.75, 6.92, 1.35], [3.45, 7.48, 9.67], [10.56, 5.19, 1.51], [9.98, 2.22, 4.71], [7.93, 2.09, 7.51]], "N": [[9.61, 4.78, 8.8], [5.22, 6.56, 1.98], [2.81, 6.29, 9.14], [10.46, 10.29, 6.83], [0.98, 4.84, 2.3], [8.6, 8.64, 8.46]], "O": [[5.16, 2.62, 3.39], [2.17, 2.89, 4.18], [2.97, 5.8, 1.26], [7.78, 10.07, 6.33], [1.57, 0.61, 5.44], [10.01, 6.44, 1.64], [3.38, 1.91, 1.49], [10.36, 3.31, 3.99], [7.38, 4.52, 9.79], [8.94, 1.36, 8.11], [0.69, 5.67, 10.11], [1.68, 10.61, 1.19], [3.58, 0.65, 3.76], [4.36, 4.86, 3.54], [10.08, 2.25, 6.05], [7.01, 0.53, 4.47], [6.16, 4.47, 1.24], [6.82, 6.21, 6.54], [0.85, 1.76, 7.99], [4.68, 4.13, 9.96], [8.56, 8.13, 0.76], [2.21, 9.17, 6.87], [3.47, 8.71, 9.05], [7.76, 3.41, 7.79], [9.35, 8.05, 5.95], [0.73, 6.01, 7.79], [1.08, 9.01, 4.63], [6.4, 2.2, 10.69], [5.64, 6.69, 4.33], [2.57, 3.75, 8.47], [8.45, 9.93, 2.67], [7.68, 6.14, 1.63], [7.56, 10.58, 0.28], [9.98, 4.4, 0.51], [4.64, 7.85, 6.9], [0.47, 8.79, 2.19], [6.4, 4.22, 4.62], [4.23, 7.39, 0.0], [5.5, 0.52, 1.8], [8.25, 6.11, 4.42], [6.39, 7.31, 8.79], [2.13, 6.98, 3.05], [1.71, 2.05, 10.36], [7.07, 1.56, 6.58], [0.82, 2.12, 2.06], [9.53, 1.08, 4.09], [4.43, 10.46, 7.11], [10.67, 6.81, 4.16], [10.18, 10.26, 0.69], [9.71, 5.47, 6.42], [4.78, 5.32, 7.73], [3.39, 1.26, 8.47], [3.71, 1.8, 6.17], [7.8, 1.62, 2.14]], "Si": [[2.77, 1.52, 4.87], [8.69, 9.7, 1.07], [2.13, 2.22, 8.83], [9.53, 6.61, 5.27], [1.89, 1.45, 1.05], [9.05, 9.27, 6.96], [0.96, 3.33, 3.13], [8.18, 0.6, 3.36], [10.32, 1.18, 7.26], [1.11, 9.91, 5.94], [4.43, 1.42, 2.61], [6.81, 1.05, 0.98], [3.69, 9.05, 7.48], [0.86, 7.91, 3.5], [3.71, 4.84, 8.87], [5.59, 6.68, 7.46], [6.15, 3.79, 10.57], [6.8, 5.76, 4.99]]}}, "density": {"method": "The volume that VASP's r²SCAN+rVV10 gave after the learned potential's quench.", "known_error": "It was 4% from the measured density (root mean square) in 45 oxide glasses and dense films.", "g_per_cm3": 2.18}, "thermal_conductivity": {"method": "Calculated by the harmonic theory of Allen and Feldman, in r²SCAN+rVV10 without spin, by our plane-wave PAW DFT code. That relaxed the cell's atoms again at its volume, to 0.003 eV/Å, and found its force constants by perturbation theory, at 500 eV and Γ. They were interpolated to 4×4×4 wavevectors, with the long-ranged forces of the Born charges. A mode's diffusivity sums its couplings to the others by the heat flux, and we gave that sum's delta function a Gaussian's standard deviation of 1.9 meV, which is four spacings of the lower half of the modes. The modes have Bose–Einstein statistics, and the structure is frozen at every temperature. Anharmonicity, the long free paths of sound waves, any electrons' heat and a film's interfaces are left out.", "known_error": "It usually reads low, and it failed its check on films. For about 55 bulk oxide glasses at room temperature, it gave a median 0.8 of the measured value, and 0.65 to 1.1 for eight in ten. About a quarter of those were measured as diffusivities, which we multiplied by our own heat capacities. For 19 oxide and nitride films the median was 0.8 too, but that range was 0.5 to 1.6, and it predicted the changes between one laboratory's films no better than assuming none. In–Zn and In–Ga–Zn oxides read 0.45 to 0.75, and no oxide of Hf or Zr could be checked. Other temperatures are nearly unchecked, and the cold values can be much lower still, as Si₃N₄'s was at 100 K.", "at_300_k_w_per_m_k": 0.795, "along_x_y_and_z_at_300_k_w_per_m_k": [0.773, 0.79, 0.821], "by_temperature_w_per_m_k": {"100 K": 0.383, "150 K": 0.53, "200 K": 0.641, "250 K": 0.726, "300 K": 0.795, "400 K": 0.896, "500 K": 0.965, "600 K": 1.01}}, "dielectric_response": {"method": "Perturbation theory in r²SCAN+rVV10 by our DFT code, on a shifted 2×2×2 mesh, with the ions' part from the harmonic modes at Γ. One soft mode can dominate that part in a cell.", "known_error": "These weren't themselves checked against measurements. In 356 oxide cells both constants were a median 2% above those of a method in VASP, whose static constant erred by about 25% against measured oxides. That one was 1.6 to 1.8 times too high for five of nine films with much La or Zr, and only 0.4 to 0.6 of the four highest measured constants, those of Nb₂O₅, SrTa₂O₆, LaLuO₃ and a bismuth borate.", "electronic_dielectric_constant": 2.31, "static_dielectric_constant": 3.92, "mean_born_charges_e": {"B": 2.15, "N": -1.82, "O": -1.6, "Si": 3.26}}, "notes_on_the_results": {"caution": ["In this cell, as last relaxed in r²SCAN+rVV10 by our DFT code, boron has only two neighbours within 2 Å at 1 of 18 sites. The learned potential's fast quench often leaves such atoms, which a real glass needn't have. In r²SCAN+rVV10, cells with them typically have a harmonic mode at 1,800 to 2,100 cm⁻¹, which cells without them lack."]}, "run_times": ["r²SCAN+rVV10 relaxation, perturbation theory with a field and Allen–Feldman sums in our DFT code (96 atoms): 345 s on 16 vCPUs (AMD EPYC)."]}